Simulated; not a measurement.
{"formula": "HgCr2Se3S", "space_group": "Imm2", "property": "effective masses", "method": {"name": "r²SCAN without spin–orbit coupling or phonons, as the bare bands' conductivity masses, averaged over each edge's carriers at 300 K", "program": "The DFT code and BoltzTraP2 26.3.1", "known_error": "Our tests don't cover masses that fail their checks, or that are from a gap under 0.1 eV."}, "notes": ["Carrier masses, by BoltzTraP2 on the DFT code's bands in r²SCAN without spin–orbit coupling, whose gap is 0.10 eV. They are averaged over the carriers in all of a band edge's valleys at 300 K, with one relaxation time. The figures in these notes are only a guide, and aren't given as values.", "The remaining notes are on the crystal's structure and ground state.", "r²SCAN can choose the wrong magnetic order, or give one to a crystal that really has none."], "caution": "Some of these results are doubtful; see the notes after them.", "structure": {"cell": {"a": 7.576, "b": 7.541, "c": 10.701}, "sites": [["Hg", "2a", 0, 0, 0], ["Hg", "2b", 0, 0.5, 0.2237], ["Cr", "4c", 0.2517, 0, 0.3507], ["Cr", "4d", 0, 0.2571, 0.6051], ["Se", "4c", 0.2169, 0, 0.5866], ["Se", "4d", 0, 0.2219, 0.3676], ["Se", "4d", 0, 0.2749, 0.8426], ["S", "4c", 0.2869, 0, 0.1239]], "relaxed_in": "r²SCAN", "starting_structure": "a calculated one from the Materials Project"}, "values": {"electron_mass_mₑ": null, "hole_mass_mₑ": null}, "ground_state": {"method": "r²SCAN", "program": "dft", "energy_above_hull_meV_per_atom": 9, "magnetic_order": "ferromagnetic"}, "notes_on_the_results": {"notes": ["Electrons, whose edge lies at Γ: 0.081 mₑ along b, 0.087 along c and 0.090 along a, with a harmonic mean of 0.086. Their density-of-states mass, that of one band with both spins which would hold as many carriers as all their valleys do, is 0.044 mₑ. At the edge's own wavevector, the next band of its spin lies 1.30 eV higher. Among the states within 0.1 eV of the edge, that vertical distance falls to about 1.22 eV. The other spin's edge lies about 0.61 eV higher.", "Holes, whose edge lies at Γ: 1.77 mₑ along b, 2.28 along c and 2.36 along a, with a harmonic mean of 2.10. Their density-of-states mass, that of one band with both spins which would hold as many carriers as all their valleys do, is 2.16 mₑ. At the edge's own wavevector, the next band of its spin lies 0.02 eV lower. Among the states within 0.1 eV of the edge, that vertical distance falls to zero. The other spin's edge lies about 0.10 eV lower.", "With a gap under 0.1 eV the masses are unsure, since a slight error in the levels could close it, or change a light mass greatly.", "The remaining notes are on the crystal's structure and ground state.", "The gap depends on the magnetic order: on the k-points of the final runs in r²SCAN, an order with opposed spins at +11.5 meV per Cr has a gap of about 0.8 eV, where the given order has none.", "Calculated moments can open a gap as narrow as this crystal's in one that is really a metal, as r²SCAN's do in TaSe₂, though a real gap may also be wider."]}, "run_times": {"this_property": ["r²SCAN single point with band energies, 7 runs (14 atoms, 384 k-points, spin-polarised): from 42 s (bands at 38 k-points) to 6.1 min (bands at 320 k-points) on 16 vCPUs (Intel Xeon), summing to 18 min.", "BoltzTraP2, band interpolation and Boltzmann transport (14 atoms, 7 bands, 634 irreducible k-points): 14 s on 4 vCPUs (AMD EPYC).", "Together these used 4.8 vCPU-hours."]}}